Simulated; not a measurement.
{"formula": "Cr6C3N", "space_group": "C2/m", "property": "plasma frequency and Fermi velocity", "method": {"name": "r²SCAN", "program": "The DFT code and BoltzTraP2 26.3.1", "known_error": "In our tests on 28 metals, its plasma frequencies missed the measured ones by 13% in the median and were mostly too high, most of all in the magnets Fe and FeSn, at 1.7 and 2.6 times the measured."}, "notes": ["BoltzTraP2 interpolated the bands from 1568 irreducible k-points. The sums over the Fermi surface are at 300 K, without spin–orbit coupling, averaged over magnetic domains. The plasma frequency is Drude's, unscreened. All electrons are taken to have one mean free path λ, which isn't calculated. Correlations that make electrons heavier are left out.", "These are the figures of the magnetic order that is given, and can change much with that order.", "The remaining notes are on the crystal's structure and ground state.", "r²SCAN can give a metal moments that are too large, or that the real one lacks, and can choose the wrong order.", "r²SCAN puts the magnetic metals Cr, Fe and Co too low in energy beside many of their compounds, so this crystal's energy above the hull may be too high."], "caution": "The crystal's structure or ground state is in some doubt; see the notes after the results.", "values": {"plasma_frequency_eV": 1.76, "rms_fermi_velocity_1e5_m_per_s": 1.48, "resistivity_times_mean_free_path_1e-16_ohm_m2": 26.1, "lowest_plasma_frequency_eV": 1.61, "highest_plasma_frequency_eV": 1.86, "resistivity_times_mean_free_path_along_best_axis_1e-16_ohm_m2": 23.0, "resistivity_times_mean_free_path_along_worst_axis_1e-16_ohm_m2": 30.1}, "structure": {"cell": {"a": 9.458, "b": 2.804, "c": 7.091, "beta": 94.93}, "sites": [["Cr", "4i", 0.0883, 0, 0.2615], ["Cr", "4i", 0.3546, 0, 0.4039], ["Cr", "4i", 0.3594, 0, 0.0615], ["C", "2a", 0, 0, 0], ["C", "4i", 0.2595, 0, 0.7839], ["N", "2c", 0, 0, 0.5]], "relaxed_in": "r²SCAN", "starting_structure": "a calculated one from the Alexandria database"}, "ground_state": {"method": "r²SCAN", "program": "dft", "energy_above_hull_meV_per_atom": 66, "magnetic_order": "antiferromagnetic"}, "notes_on_the_results": {"notes": ["The plasma frequency is 1.86 eV at 8° from c, 1.79 at 8° from the normal to the bc plane and 1.61 along b, with a root mean square of 1.76. On their own k-mesh, these sums have 0.51 states per eV and atom at the Fermi level.", "The resistivity times λ is 23.0 × 10⁻¹⁶ Ω m² at 18° from the normal to the ab plane, 26.1 at 18° from a and 30.1 along b, with a harmonic mean of 26.1.", "The remaining notes are on the crystal's structure and ground state.", "In its magnetic order, a distortion strains the crystal by up to 0.5% and shifts atoms by up to 0.02 Å, which is averaged out in the structure that is given."]}, "run_times": {"this_property": ["r²SCAN single point with band energies, 7 runs (20 atoms, 576 k-points, spin-polarised): from 67 s (bands at 217 k-points) to 1.8 min (bands at 523 k-points) on 16 vCPUs (AMD EPYC), summing to 11 min.", "BoltzTraP2, band interpolation and Boltzmann transport, 3 runs (20 atoms, 14 bands): from 8 s (217 irreducible k-points) to 15 s (1,568 irreducible k-points) on 4 vCPUs (Intel Xeon), summing to 32 s.", "Together these used 3.0 vCPU-hours."]}}